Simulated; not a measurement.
{"formula": "Pb3SnTe4", "space_group": "Pm-3m", "property": "lattice thermal conductivity", "of": {"temperature_K": 300}, "method": {"name": "harmonic phonons by finite displacements in r²SCAN+rVV10", "program": "Our DFT code for the forces and phonopy 4.13 for the interpolation, with our own scripts for the force constants and sums", "known_error": "In our tests of r²SCAN, 11 of 136 crystals with a measured structure had an imaginary mode, and in 7 crystals whose lowest mode was at 20i to 73i cm⁻¹, VASP's lay within 9 cm⁻¹ of it."}, "notes": ["The vibrations are calculated without spin–orbit coupling, which can shift them with such heavy atoms.", "The remaining notes are on the crystal's structure and ground state.", "Without spin–orbit coupling, the gap in r²SCAN+rVV10 of a compound of Pb, Bi or Po can be far wider than the real one, as it is in PbTe and Bi₂Te₃.", "With spin–orbit coupling a gap in r²SCAN+rVV10 is usually too narrow, so it needn't be nearer the real one than the gap without."], "caution": "Some of these results are doubtful; see the notes after them.", "values": {"conductivity_W_per_m_K": null}, "structure": {"cell": {"a": 6.454}, "sites": [["Pb", "3c", 0, 0.5, 0.5], ["Sn", "1a", 0, 0, 0], ["Te", "1b", 0.5, 0.5, 0.5], ["Te", "3d", 0.5, 0, 0]], "relaxed_in": "r²SCAN+rVV10", "starting_structure": "an ordered model of a disordered alloy, made by putting other elements into a structure from the Materials Project or the Crystallography Open Database and relaxing it with the learned potential PET-OMat"}, "ground_state": {"method": "r²SCAN+rVV10", "program": "our DFT code", "energy_above_hull_meV_per_atom": 5, "magnetic_order": "none"}, "notes_on_the_results": {"notes": ["No conductivity was calculated, since the Boltzmann equation needs every phonon to be real.", "With so small a gap the electrons are smeared by 0.15 eV, as a metal's are, which can put some of them across it.", "There are imaginary modes at 2 of the 4 wavevectors that were calculated. The lowest calculated mode is 43i cm⁻¹ at Γ. It has 58% of its kinetic energy on Sn and 40% on Te. Sn moves furthest. So the crystal would distort at 0 K, unless zero-point motion prevents it. Heat can make such a structure stable, which harmonic phonons can't show."]}, "run_times": {"this_property": ["Our DFT code, r²SCAN+rVV10 single point (8 atoms, 432 k-points): 15 s on 4 vCPUs (AMD EPYC).", "Our DFT code, r²SCAN+rVV10 single point, 10 runs: from 18 s (8 atoms, 432 k-points) to 67 s (16 atoms, 216 k-points) on 16 vCPUs (AMD EPYC), summing to 7.7 min.", "phonopy, phonon spectrum and thermal properties from given force constants (8 atoms): 1 s on 4 vCPUs (AMD EPYC).", "phonopy, phonon density of states from given force constants (8 atoms): 2 s on 4 vCPUs (AMD EPYC).", "Together these used 2.1 vCPU-hours."]}}